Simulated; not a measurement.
{"formula": "Ni7(TeO3)6Cl2", "space_group": "R-3", "property": "band gap and magnetic moments under pressure", "method": {"name": "r²SCAN+U (U = 2.4 eV on Ni), from cells of slightly less and more volume with the shape and atoms relaxed, at 0 K", "program": "dft", "known_error": "In our tests of r²SCAN on nine mostly stiff crystals without moments, the gap's dE/d ln V was on average 1.0 eV from the measured one and its dE/dP 7 meV per GPa, though a soft crystal's error per GPa can be many times that, and those tests say nothing of a magnet's slopes."}, "notes": ["The slopes leave out spin–orbit coupling, which can change them.", "The remaining notes are on the crystal's structure and ground state.", "In our tests on oxides of divalent Mn or Ni, the gap in r²SCAN with a U was mostly too narrow, by up to 1.8 eV.", "r²SCAN+U can choose the wrong magnetic order, or give one to a crystal that really has none."], "caution": "Some of these results are doubtful; see the notes after them.", "values": {"gap_slope_with_pressure_meV_per_GPa": -10.7, "gap_slope_with_log_volume_eV": 0.57, "least_direct_gap_slope_with_log_volume_eV": 0.25, "log_moment_slope_with_log_volume": 0.03, "hydrostatic_bulk_modulus_GPa": 53.1}, "structure": {"cell": {"a": 11.199, "c": 13.491}, "sites": [["Ni", "3a", 0, 0, 0], ["Ni", "18f", 0.0572, 0.1919, 0.8238], ["Te", "18f", 0.0256, 0.5651, 0.269], ["Cl", "6c", 0, 0, 0.2932], ["O", "18f", 0.0094, 0.5693, 0.408], ["O", "18f", 0.0198, 0.6139, 0.9139], ["O", "18f", 0.0488, 0.164, 0.0955]], "relaxed_in": "r²SCAN+U (U = 2.4 eV on Ni)", "starting_structure": "a measured one from the Crystallography Open Database"}, "ground_state": {"method": "r²SCAN+U", "program": "dft", "energy_above_hull_meV_per_atom": 0, "band_gap_eV": 3.34, "band_gap_with_spin_orbit_eV": 3.32, "magnetic_order": "antiferromagnetic"}, "notes_on_the_results": {"notes": ["With 2% less and more volume (steps of 0.02 in ln V), and the shape and atoms relaxed, in the same magnetic order, the pressure changes by +1.11 and −1.01 GPa, which is a bulk modulus of 53.1 GPa. Each 1% of volume changes a by 0.44% and c by 0.12%.", "The r²SCAN+U gap changes by −11 meV when squeezed and by +11 meV when stretched, so dE/d ln V is 0.57 eV and dE/dP is −10.7 meV per GPa.", "The least direct gap changes by −6 meV when squeezed and by +4 meV when stretched, so its dE/d ln V is 0.25 eV and its dE/dP is −4.7 meV per GPa.", "The integral of the spin density's size, which is 0.42 μB per atom, changes by −0.05% when squeezed and by +0.05% when stretched, so d ln m/d ln V is 0.03.", "A slope of under 1 eV in the volume is within the method's error, so even its sign is unsure."]}, "run_times": {"this_property": ["r²SCAN+U relaxation in a fixed cell, 5 runs (66 atoms, 50 k-points, spin-polarised): from 52 s (1 step) to 2.3 min (5 steps) on 16 vCPUs (AMD EPYC), summing to 7.8 min.", "r²SCAN+U single point with band energies, 3 runs (66 atoms, 50 k-points, bands at 27 k-points, spin-polarised): 73 s to 1.7 min each on 16 vCPUs (AMD EPYC), summing to 4.1 min.", "Together these used 3.2 vCPU-hours."]}}